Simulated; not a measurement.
{"formula": "MgPt6Al5", "space_group": "C2/m", "property": "relaxed structure and formation energy", "method": {"name": "r²SCAN", "program": "our DFT code", "known_error": "On alloys and other crystals with few anions or none in our tests, it missed measured formation enthalpies by 0.05 eV per atom and volumes by 1.5% on average. Its competing phases and elements may have used any of our builds. Put on one zero, their energies agreed within 0.13 meV per atom in nine of ten, but about one magnetic run in fifty ended in another state."}, "notes": ["The values with spin–orbit coupling rest on a further run, with no atom moved. All the others leave it out. In our tests on six compounds, our DFT code and VASP differed by 0.01 eV per atom on average in the coupling's effect on the formation energy.", "The hull is built from a list of measured and predicted phases of these elements, in the same method. Most of those were relaxed by a learned potential and then loosely by DFT, which in a few left the potential's cell as it was.", "In our tests the cohesive energies of 22 transition metals missed by 0.4 eV per atom on average, and a compound carries its elements' errors in proportion.", "The states at the Fermi level are averaged over about 0.1 eV.", "A label such as Pt1 counts that element's sites, in the structure's order.", "The formation energy is relative to hcp Mg, fcc Pt and fcc Al.", "Our list of phases has no other structure of this formula, so none was compared."], "structure": {"cell": {"a": 12.921, "b": 6.618, "c": 4.222, "beta": 104.07}, "sites": [["Mg", "2a", 0, 0, 0], ["Pt", "4h", 0, 0.2701, 0.5], ["Pt", "8j", 0.1705, 0.2643, 0.1758], ["Al", "2b", 0, 0.5, 0], ["Al", "4i", 0.16, 0, 0.6543], ["Al", "4i", 0.328, 0, 0.322]], "relaxed_in": "r²SCAN", "before_relaxation": {"source": "a calculated one from the Alexandria database", "space_group": "C2/m", "cell": {"a": 12.985, "b": 6.7, "c": 4.252, "beta": 104.53}, "sites": [["Mg", "2a", 0, 0, 0], ["Pt", "4h", 0, 0.2706, 0.5], ["Pt", "8j", 0.1706, 0.2665, 0.1757], ["Al", "2b", 0, 0.5, 0], ["Al", "4i", 0.1588, 0, 0.6528], ["Al", "4i", 0.3273, 0, 0.3216]]}}, "values": {"formation_energy_eV_per_atom": -1.005, "energy_above_hull_meV_per_atom": 78, "cohesive_energy_eV_per_atom": 5.48, "band_gap_eV": 0.0, "states_at_fermi_level_per_eV_per_atom": 0.27, "unenhanced_sommerfeld_coefficient_mJ_per_K2_per_mol_of_atoms": 0.63, "density_g_per_cm3": 12.61, "volume_Å3_per_atom": 14.59, "magnetic_order": "none", "formation_energy_with_spin_orbit_eV_per_atom": -0.972, "band_gap_with_spin_orbit_eV": 0.0, "states_at_fermi_level_with_spin_orbit_per_eV_per_atom": 0.27, "dimensions_of_bonding": 3, "is_polar": false, "nearest_neighbours_Å": {"Pt–Al": 2.6, "Mg–Pt": 2.77}, "neighbours": {"Mg": "8 Pt at 2.77 Å and 4 Al (2 at 2.81 and 2 at 3.02 Å)", "Pt1": "6 Al (2 at 2.60, 2 at 2.65 and 2 at 2.69 Å), 2 Mg at 2.77 Å and 5 Pt (2 at 2.86, 1 at 3.04 and 2 at 3.15 Å)", "Pt2": "7 Al at 2.62 to 2.79 Å, 1 Mg at 2.77 Å and 5 Pt at 2.82 to 3.15 Å", "Al1": "8 Pt (4 at 2.60 and 4 at 2.65 Å) and 2 Al at 2.87 Å", "Al2": "8 Pt at 2.64 to 2.79 Å, 2 Mg at 2.81 and 3.02 Å and 2 Al at 2.86 and 3.11 Å", "Al3": "8 Pt at 2.62 to 2.65 Å and 4 Al at 2.86 to 3.17 Å"}, "lowest_mixture_of_other_formulas": [{"formula": "PtAl", "space_group": "P2_13", "share_of_atoms": 0.667, "formation_energy_eV_per_atom": -1.11, "structure_is_from": "the Materials Project"}, {"formula": "MgPt2Al", "space_group": "P4/mmm", "share_of_atoms": 0.333, "formation_energy_eV_per_atom": -1.027, "structure_is_from": "Alexandria"}], "energy_above_that_mixture_meV_per_atom": 78}, "notes_on_the_results": {"notes": ["DFT reaches this structure both by itself and after a learned potential has taken the relaxation's first steps. No distortion of lower symmetry was looked for, except any that an order of spins or orbitals brings, so the crystal may be unstable against one.", "No lower state came from starting with parallel spins."]}, "run_times": {"relaxation_and_ground_state": ["The learned potential PET-MAD, first guess at the structure, which DFT may not use (12 atoms): 14 s on 4 vCPUs (AMD EPYC).", "Our DFT code, r²SCAN single point, 3 runs (12 atoms): from 10 s (192 k-points, light settings) to 17 s (60 k-points, spin-polarised) on 4 vCPUs (AMD EPYC), summing to 42 s.", "Our DFT code, r²SCAN single point, 3 runs (12 atoms): from 9 s (192 k-points, spin-polarised, light settings) to 11 s (512 k-points) on 16 vCPUs (AMD EPYC), summing to 29 s.", "Our DFT code, r²SCAN relaxation, 3 runs (12 atoms): from 9 s (96 k-points, 5 steps) to 20 s (512 k-points, 5 steps) on 16 vCPUs (AMD EPYC), summing to 49 s.", "Our DFT code, r²SCAN single point with band energies (12 atoms, 252 k-points, bands at 320 k-points): 15 s on 16 vCPUs (AMD EPYC).", "Our DFT code, r²SCAN single point with density of states (12 atoms, 135 k-points, 1,080-point k-mesh for the density of states): 9 s on 16 vCPUs (AMD EPYC).", "Our DFT code, r²SCAN+SOC single point with density of states (12 atoms, 135 k-points, 1,080-point k-mesh for the density of states): 38 s on 16 vCPUs (AMD EPYC).", "Together these used 41 vCPU-minutes."]}}